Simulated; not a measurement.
{"formula": "AgGaS2", "space_group": "I-42d", "property": "sound speeds, the Debye temperature, and rough estimates of the thermal conductivity", "method": {"name": "Christoffel's equation for sound, starting from the crystal as relaxed in RPBE", "program": "dft", "run_in": "RPBE", "by_quantity": ["Debye temperature, longitudinal speed of sound, transverse speed of sound: RPBE, from the elastic constants"], "in_general": "The elastic constants, from strained cells in the ground state's own method, give the speeds and the Debye temperature. Cahill's model gives the conductivity of a glass, and Slack's formula a rough one for the crystal, with no scattering calculated and the anharmonicity guessed from Poisson's ratio. In our test on 51 measured crystals, with r²SCAN's elastic constants, Slack's was typically off by a factor of 2.6, either way. The ground state's own program gives the stresses. Our own scripts fit the elastic constants to them, and apply the published formulas."}, "structure": {"cell": {"a": 5.872, "c": 10.713}, "sites": [["Ag", "4a", 0, 0, 0], ["Ga", "4b", 0, 0, 0.5], ["S", "8d", 0.2899, 0.25, 0.125]], "relaxed_in": "RPBE", "starting_structure": "a measured one from the Crystallography Open Database"}, "values": {"longitudinal_sound_speed_of_a_polycrystal_in_km/s": 4.26, "shear_sound_speed_of_a_polycrystal_in_km/s": 2.18, "Debye_mean_of_the_sound_speeds_in_km/s": 2.42, "highest_sound_speed_in_any_direction_in_km/s": 4.51, "lowest_sound_speed_in_any_direction_in_km/s": 1.71, "acoustic_impedance_of_a_polycrystal_in_MRayl": 18.5, "Debye_temperature_from_the_elastic_constants_in_K": 253, "least_lattice_thermal_conductivity_at_300_K_by_Cahill's_model_in_W/(m_K)": 0.56, "lattice_thermal_conductivity_at_300_K_by_Slack's_formula_in_W/(m_K)": 1.9}, "notes_on_the_results": {"notes": ["Sound, from the elastic constants by the DFT code's RPBE: in a polycrystal 4.26 km/s lengthwise and 2.18 in shear, from a bulk modulus of 51.3 GPa, a shear modulus of 20.6 GPa and a density of 4.35 g/cm³. Its acoustic impedance is 18.5 MRayl.", "The three waves' speeds in km/s are 4.05, 2.60 and 2.48 along a; 3.87, 2.48 and 2.48 along c. Over all directions they range from 1.71 to 4.51.", "Debye temperature: 253 K, from a mean speed of 2.42 km/s, which is over the single crystal's directions and weights the slowest waves most.", "Cahill's model gives 0.56 W/(m K) at 300 K for the conductivity that its lattice would have as a glass, which is roughly the least that it could have.", "Slack's formula gives 1.9 W/(m K) at 300 K, for 8 atoms in the primitive cell and a Grüneisen parameter of 1.92, which is only guessed from Poisson's ratio, 0.32. No scattering of phonons was calculated."]}, "run_times": {"this_calculation": ["RPBE relaxation in a fixed cell for the elastic constants, 2 runs (8 atoms, 288 k-points, 6 steps): 28 to 38 s each on 16 vCPUs (Intel Xeon).", "RPBE relaxation in a fixed cell for the elastic constants, 3 runs (8 atoms, 288 k-points): from 33 s (2 steps) to 2.3 min (5 steps) on 4 vCPUs (Intel Xeon), summing to 4.0 min.", "RPBE single point for the elastic constants (8 atoms, 288 k-points): 9 s on 4 vCPUs (Intel Xeon).", "Together these used 34 vCPU-minutes."]}}